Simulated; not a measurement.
{"reaction": "BH2(OEt) → BH3 + MeCHO", "what": "β-Hydride elimination from OEt in ethoxyborane, in the gas", "ligands": {"OEt": "ethoxo"}, "about": "Each species is calculated as one uncharged molecule in vacuum, in its lowest form found, whatever its form in a real solid, liquid or vapour. Molecules are chosen to fill series, and some have never been made.", "series": ["β-Hydride elimination from OEt in MH2(OEt), in the gas", "β-Hydride elimination from X in BH2X, in the gas", "β-Hydride elimination from OEt in B(OEt)Z2, in the gas"], "method": {"program": "The DFT code, in Gaussian basis sets, with all electrons and scalar relativity (X2C).", "structures": "Shapes, conformers and spins were searched with the learned potential OrbMol-v2. The lowest few of each spin were then relaxed in PBE0-D3(BJ), which also gave the harmonic vibrations. That used x2c-TZVPPall on C and H, and the energies' basis on other atoms.", "energies": "Single points on those structures, each with a search for lower electronic states, in x2c-TZVPPall (quadruple zeta from K on) with added diffuse functions, and with no counterpoise correction. Open shells are unrestricted, and so is a singlet where that lowers it. Each species has the spin that is lowest in ωB97M-V, which is the main method. ωB97M(2) is a double hybrid.", "CCSD(T)": "On restricted Hartree–Fock orbitals, in x2c-TZVPPall, plus MP2's change on going to x2c-QZVPPall with added diffuse functions. Hf to Hg instead have cc-pwCVTZ-PP and cc-pwCVQZ-PP, with core potentials. The valence is correlated, with any shells just under it, and the rest is frozen. It isn't extrapolated to a complete basis.", "thermal_terms": "An ideal gas at 1 bar, of rigid rotors with PBE0-D3(BJ)'s unscaled harmonic vibrations. The entropy of modes under about 100 cm⁻¹ is damped by Grimme's formula. Only one conformer counts, so entropies and free energies of floppy molecules are rough. All the methods share these terms, and the spin–orbit shift.", "charges_and_bond_orders": "Intrinsic charges and spin populations come from the DFT code's own form of intrinsic atomic orbitals, and bond orders are Wiberg–Mayer indices in similar orbitals.", "spin_orbit_coupling": "Only degenerate radicals' first-order lowering is counted, from their PBE0 orbitals, or for a free atom from the DFT code's built-in PBE atom."}, "check_against_measurements": "This kind of step is unchecked, as the check had no such case. On 16 measured enthalpies of reductive elimination (of H2, CH4, SiH4 or a halogen, mostly from groups 13 and 14), ωB97M-V is off by a mean of 11 kJ/mol (3.7%), and passes the marks that were set beforehand.", "check_of_the_search": "Of 139 random reactions that were searched again, with 2.5 times the effort and other random starts, 0 of 263 species and 2 of 32 saddles came out over 4 kJ/mol lower. The largest fall in a barrier was 41 kJ/mol (13%). The reaction enthalpies moved by a mean of 0.1 kJ/mol (0.04%). That leaves out 1 whose repeat hadn't ended.", "products_less_reactants": {"enthalpy_at_298_K_kJ_per_mol": {"ωB97M-V": 217.4, "PBE0-D3(BJ)": 225.6, "r²SCAN-D4": 221.0, "ωB97M(2)": 217.2, "CCSD(T)": 216.3}, "agreement": "The 5 values agree on its sign. They span 9 kJ/mol, or 4% of ωB97M-V's.", "its_parts_kJ_per_mol": {"ωB97M-V electronic energy": 239.2, "spin–orbit shift": 0.0, "PBE0-D3(BJ) zero-point energy": -28.0, "heating to 298 K": 6.2}, "PBE0-D3(BJ)_entropy_at_298_K_J_per_mol_K": 147, "ωB97M-V_Gibbs_energy_at_1_bar_kJ_per_mol": {"298 K": 173, "500 K": 143, "700 K": 112}, "D3(BJ)_dispersion's_part_of_PBE0's_value_kJ_per_mol": 4.8}, "barrier": {"path": "One step, in the reactant's spin, in which a hydrogen moves from the ligand's β carbon to the centre, through a four-membered ring. No other mechanism was searched, and one may be faster.", "search": "It's the lowest found in 16 tries with the learned potential OrbMol-v2, refined in PBE0-D3(BJ). It was followed downhill to both sides in PBE0-D3(BJ) too.", "check_against_measurements": "This reaction counts as unchecked, as the check had too few cases like it. A check on 9 measured activation energies (of β-hydride elimination from alkyls of B, Al and Ga, and of the decay of SiH4, Si2H6 and GeH4) missed its marks, as only 5 gave a saddle in PBE0. With ωB97M-V added for such saddles, 9 of the same cases give one, and ωB97M-V is off by a mean of 10 kJ/mol (6.3%), and most on Si2H6, whose saddle lies under its products. Its changes between like molecules are 83% off, and too few are clear for a verdict.", "notes": ["In enthalpy the saddle lies below the separate products, so parting those takes more than this barrier."], "from_the_separate_reactants_to_the_saddle_without_tunnelling": {"enthalpy_at_298_K_kJ_per_mol": {"ωB97M-V": 201.2, "PBE0-D3(BJ)": 196.4, "r²SCAN-D4": 188.9, "ωB97M(2)": 205.0, "CCSD(T)": 209.3}, "agreement": "The 5 values agree on its sign. They span 20 kJ/mol, or 10% of ωB97M-V's.", "its_parts_kJ_per_mol": {"ωB97M-V electronic energy": 216.2, "spin–orbit shift": 0.0, "PBE0-D3(BJ) zero-point energy": -15.0, "heating to 298 K": 0.0}, "PBE0-D3(BJ)_entropy_at_298_K_J_per_mol_K": 0, "ωB97M-V_Gibbs_energy_at_1_bar_kJ_per_mol": {"298 K": 201, "500 K": 200, "700 K": 200}, "D3(BJ)_dispersion's_part_of_PBE0's_value_kJ_per_mol": -0.5}, "saddle_in_PBE0-D3(BJ)": {"imaginary_wavenumber_cm⁻¹": 281, "breaking": [{"bond": "C–H", "length_Å": 2.114, "order": 0.05}, {"bond": "B–O", "length_Å": 1.686, "order": 0.54}], "forming": [{"bond": "B–H", "length_Å": 1.232, "order": 0.89}], "moving_hydrogen's_intrinsic_charge_e": -0.01, "centre's_intrinsic_charge_e": -0.26, "atoms_Å": "B 0.000 0.000 0.000; H -0.285 0.165 -1.153; H 0.355 -1.072 0.407; C 1.061 2.415 2.089; C 0.777 1.848 0.756; O 1.404 0.888 0.282; H 0.124 2.544 2.635; H 1.481 3.417 1.952; H 1.751 1.788 2.648; H -0.820 0.463 0.794; H 0.047 2.377 0.127"}}, "rates": {"method": "Transition-state theory for this one path, with no tunnelling or recrossing. It's capped where the step or its reverse would outrun the collisions of hard spheres 5 Å across. It's the forward rate alone, in the high-pressure limit, so a small molecule at a reactor's pressure can be far slower, and a surface far faster. The rates aren't checked against measurements, and an error of 10 kJ/mol changes one 8-fold at 300 °C. The methods share their entropies, whose error can be tenfold too, and isn't in the spread.", "200 °C": {"log10_of_the_rate_per_s": {"ωB97M-V": -9.1, "PBE0-D3(BJ)": -8.6, "r²SCAN-D4": -7.8, "ωB97M(2)": -9.6, "CCSD(T)": -10.0}, "spread_across_methods_in_powers_of_ten": 2.3, "in_ωB97M-V": {"set_by": "the saddle", "ΔH_kJ_per_mol": 201, "log10_of_the_prefactor_of_exp(−ΔH/RT)_per_s": 13.1}}, "300 °C": {"log10_of_the_rate_per_s": {"ωB97M-V": -5.2, "PBE0-D3(BJ)": -4.7, "r²SCAN-D4": -4.0, "ωB97M(2)": -5.5, "CCSD(T)": -5.9}, "spread_across_methods_in_powers_of_ten": 1.9, "in_ωB97M-V": {"set_by": "the saddle", "ΔH_kJ_per_mol": 201, "log10_of_the_prefactor_of_exp(−ΔH/RT)_per_s": 13.2}}, "400 °C": {"log10_of_the_rate_per_s": {"ωB97M-V": -2.4, "PBE0-D3(BJ)": -2.0, "r²SCAN-D4": -1.4, "ωB97M(2)": -2.7, "CCSD(T)": -3.0}, "spread_across_methods_in_powers_of_ten": 1.6, "in_ωB97M-V": {"set_by": "the saddle", "ΔH_kJ_per_mol": 201, "log10_of_the_prefactor_of_exp(−ΔH/RT)_per_s": 13.2}}}, "species": [{"species": "BH2(OEt)", "name": "ethoxyborane", "formula": "C2H7BO", "spin": "singlet", "starts_relaxed": {"by the learned potential": 32, "by DFT, until clearly higher": 1}, "in_PBE0-D3(BJ)": {"bonds_to_the_centre": [{"ligand": "H", "count": 2, "distances_Å": {"B–H": 1.196}, "bond_order": 0.97, "relaxed_force_constant_N_per_m": 373, "ligand's_intrinsic_charge_e": 0.01}, {"ligand": "OEt", "count": 1, "distances_Å": {"B–O": 1.338}, "bond_order": 1.31, "relaxed_force_constant_N_per_m": 709, "ligand's_intrinsic_charge_e": -0.13}], "angles_degrees": {"H–B–H": [123], "H–B–O": [117, 120]}, "centre's_charge_e": {"intrinsic": 0.15, "Bader": 2.05}, "dipole_moment_D": 1.76, "highest_filled_level_eV": -8.53, "orbital_gap_eV": 8.07, "zero_point_energy_kJ_per_mol": 242.4, "entropy_at_298_K_J_per_mol_K": 303, "strongest_harmonic_infrared_bands_[cm⁻¹,km/mol]": [[1380, 106], [1406, 92], [1441, 100], [2538, 114], [2645, 177]], "atoms_Å": "B 0.000 0.000 0.000; H 0.635 -0.488 -0.888; H -0.815 -0.617 0.634; C 0.513 2.376 2.401; C -0.454 1.975 1.316; O 0.231 1.289 0.276; H -0.004 2.950 3.172; H 1.316 2.991 1.993; H 0.957 1.496 2.869; H -1.249 1.335 1.712; H -0.916 2.857 0.866"}}, {"species": "BH3", "name": "borane", "formula": "H3B", "spin": "singlet", "starts_relaxed": {"by the learned potential": 16, "by DFT, until clearly higher": 3}, "in_PBE0-D3(BJ)": {"bonds_to_the_centre": [{"ligand": "H", "count": 3, "distances_Å": {"B–H": 1.193}, "bond_order": 1.0, "relaxed_force_constant_N_per_m": 381, "ligand's_intrinsic_charge_e": 0.03}], "angles_degrees": {"H–B–H": [120]}, "centre's_charge_e": {"intrinsic": -0.08, "Bader": 1.89}, "dipole_moment_D": 0.0, "highest_filled_level_eV": -9.92, "orbital_gap_eV": 7.94, "zero_point_energy_kJ_per_mol": 68.6, "entropy_at_298_K_J_per_mol_K": 188, "strongest_harmonic_infrared_bands_[cm⁻¹,km/mol]": [[1148, 78], [1192, 23], [2695, 246]], "atoms_Å": "B 0.000 0.000 0.000; H 0.316 -0.720 -0.897; H -0.012 1.182 -0.160; H -0.305 -0.462 1.056"}}, {"species": "MeCHO", "name": "acetaldehyde", "formula": "C2H4O", "smiles": "CC=O", "spin": "singlet"}], "run_times": ["search over shapes, conformers and spins, with the learned potential OrbMol-v2, 3 runs (4 to 11 atoms): 13 to 32 s each on 4 vCPUs (AMD EPYC, Intel Xeon).", "PBE0-D3(BJ) relaxations and vibrations, in the DFT code, 3 runs (4 to 11 atoms): 7 to 57 s each on 4 vCPUs (AMD EPYC).", "single points in four functionals, with PBE0's charges and bond orders, in the DFT code, 4 runs (4 to 11 atoms): 12 to 55 s each on 4 vCPUs (AMD EPYC).", "CCSD(T) in a triple-zeta basis, and MP2 in a quadruple-zeta one, in the DFT code, 2 runs (11 atoms): 26 to 28 s each on 8 vCPUs (AMD EPYC).", "CCSD(T) in a triple-zeta basis, and MP2 in a quadruple-zeta one, in the DFT code, 2 runs (4 to 7 atoms): 3 to 10 s each on 4 vCPUs (AMD EPYC).", "search for the saddle point, with the learned potential OrbMol-v2 (11 atoms): 147 s on 4 vCPUs (AMD EPYC).", "PBE0-D3(BJ) saddle search and vibrations, in the DFT code (11 atoms): 150 s on 4 vCPUs (AMD EPYC)."]}